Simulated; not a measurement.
{"subject": "Segregation of Cu as an interstitial to the Σ13 (510)[001] symmetric tilt boundary of TiN (rock salt)", "series": ["Guests as interstitials at the Σ13 (510)[001] symmetric tilt boundary of TiN (rock salt), in which the guest changes", "Cu as an interstitial at the grain boundaries of TiN (rock salt), in which the boundary changes"], "method": "Plane-wave PAW r²SCAN in our DFT code, at a cutoff of 510 eV, with no spin–orbit coupling, zero-point energy or entropy. The periodic cell has 232 sites and one guest for every 0.91 nm² of the boundary, 8.5 Å from its images. Its size is fixed, and its second boundary, whose atoms are held, is 13.3 Å away. The learned potential PET-MAD proposed forms at the boundary from 62 starts. r²SCAN relaxed 4 of those forms, mostly the likeliest to be lowest. The perfect crystal, in a cell of 128 sites, was searched likewise. Throughout, the perfect crystal included, the guest is an added atom. It may prefer another sort of site, which isn't compared here. A guest beside a vacancy wasn't tried, and a large one may lie lower there. Relaxations ran to 0.015 eV/Å, looser than the program's default, on 4 k-points with a Gaussian smearing of 0.25 eV. Each energy is a single point on 24 k-points, at a smearing of 0.15 eV, with a search for lower electronic states, extrapolated to no smearing. In those the program solves a few k-points and interpolates to the rest, which isn't its default, and the search's trials take a coarser mesh. The other cells' meshes are about as dense. The other methods are such single points on r²SCAN's lowest structures, scaled to their own volume of TiN: PBEsol (480 eV, lengths × 0.9931) and RPBE (480 eV, lengths × 1.01). Neighbours are an element's atoms up to 1.25 times as far as its nearest. A segregation energy is a form's energy less that of the guest's lowest form in the perfect crystal, so a negative one means that the boundary binds it. The perfect crystal's lowest form was also relaxed in r²SCAN in a cell of 432 sites. That changes its lowest energy by -0.12 eV in r²SCAN, and the segregation energies count from there. PBEsol and RPBE take r²SCAN's change. Whether the guest would dissolve or precipitate isn't tested.", "known_errors": "In our tests on 6 cases in conducting compounds, twice the area moved the lowest segregation energy by 0.03 eV on average (3% of the mean size, and at most 0.05 eV), and the change in the work of separation by 0.02 eV on average (2% of the mean size, and at most 0.03 eV). Harder searches on other potentials found a form over 0.05 eV lower, in the bulk or at the boundary, in 1 of 20 random cases, and on the faces in 1 of 20. The wider cells were of NiAl, RuAl and TiN, the searches were in those, ZrN and TaN, and neither had a silicide or an antisite. An added guest in a conducting compound has many forms. ", "lab_check": "Too few measurements could be compared to pass or fail our segregation energies in conducting compounds. Against the only one, a loosely measured free energy in NiAl, r²SCAN bound the guest too strongly, by 438% of the measured size.", "clean_boundary": {"method": "r²SCAN", "crystal": "rock salt", "sigma": 13, "disorientation_deg": 22.62, "energy_J_m2": 2.165, "excess_volume_A": 1.24, "work_of_separation_J_m2": 1.45, "roomiest_hole_radius_A": 2.83, "roomiest_hole_radius_in_the_bulk_A": 1.83, "repeat_in_coincidence_cells": 1, "found_by": "A search of 475 trials on interatomic potentials, ranked by the learned PET-MAD, varied the grains' slide, the boundary's number of atoms and its repeat, at the crystal's composition. r²SCAN relaxed the lowest candidates, and this is the lowest of those that ended soundly, or the simplest that ties with it."}, "in_the_perfect_crystal": [{"form": "interstitial", "r²SCAN": {"nearest_site_of_the_clean_cell_A": 1.83, "guest_to_neighbours_A": {"N": [1.92, 1.92, 1.92, 1.92], "Ti": [2.19, 2.2, 2.2, 2.2]}, "guest_Voronoi_volume_A3": 7.3, "largest_move_of_the_host_A": 0.36, "guest_Bader_charge_e": 0.48}}], "at_the_boundary": [{"form": "interstitial, 0.6 Å from the plane", "such_places_per_nm2": 4.38, "r²SCAN": {"nearest_site_of_the_clean_cell_A": 1.98, "guest_to_neighbours_A": {"N": [1.98, 2.13], "Ti": [2.63, 2.85, 2.98, 2.98, 2.98, 3.05, 3.06, 3.06]}, "guest_Voronoi_volume_A3": 20.3, "largest_move_of_the_host_A": 0.17, "guest_Bader_charge_e": -0.29, "segregation_energy_eV": -7.33}}, {"form": "interstitial, 0.3 Å from the plane", "such_places_per_nm2": 4.38, "r²SCAN": {"nearest_site_of_the_clean_cell_A": 1.8, "guest_to_neighbours_A": {"N": [1.91], "Ti": [2.48, 2.73, 2.92, 2.92, 3.01]}, "guest_Voronoi_volume_A3": 22.9, "largest_move_of_the_host_A": 0.12, "guest_Bader_charge_e": -0.29, "segregation_energy_eV": -6.34}}], "lowest_form": {"segregation_energy_eV": {"r²SCAN": -7.33, "PBEsol": -7.29, "RPBE": -6.74}, "agreement": "The methods agree on the sign. In r²SCAN, PBEsol and RPBE the boundary binds the guest. They span 0.59 eV, or 8% of the largest.", "second_code": "On the same structures and the relaxations' k-points, VASP's r²SCAN differs from our DFT code's by +0.006 eV, or 0.1% of the value."}, "cohesion": {"method": "The cell is parted at the weakest cut that was found for the clean boundary (others may be as weak) by 13 Å of vacuum, with a dipole correction, and relaxed. The change in the work of separation is the guest's energy on the faces less that in its lowest form at the boundary (Rice and Wang's measure), so a positive one strengthens it and a negative one embrittles it. This is ideal brittle parting, with no plasticity, and it matters only as far as the guest gathers there. r²SCAN relaxed 2 of the potential's forms on the faces.", "lab_check": "Too few measurements could be compared to pass or fail our changes to cohesion in conducting compounds. r²SCAN had the right sign for 0 of 2 guests that mechanical tests find to strengthen NiAl's boundaries, or for 2 of 2 with the guest left where the cut finds it. No other compound was checked.", "with_the_guest_in_its_lowest_form_on_or_just_under_either_face": {"form": "added, in the outermost plane of a face that ends in N and Ti", "r²SCAN": {"guest_to_neighbours_A": {"N": [1.88, 1.92], "Ti": [2.54, 2.89, 2.89, 2.94, 2.94]}, "largest_move_of_the_host_A": 0.22, "guest_Bader_charge_e": 0.03, "change_in_work_function_eV": 0.44, "segregation_energy_eV": -6.65}, "change_in_work_of_separation_eV_per_guest": {"r²SCAN": 0.68, "PBEsol": 0.55, "RPBE": 0.4}, "at_this_coverage": {"r²SCAN": {"J_m2": 0.12, "percent_of_the_clean_work": 8.2}}, "agreement": "The methods agree on the sign. In r²SCAN, PBEsol and RPBE it raises the work of separation of the boundary. They span 0.28 eV, or 41% of the largest."}, "with_the_guest_left_where_that_cut_finds_it": "the same form"}, "structure": {"about": "The lowest form at the boundary, relaxed in r²SCAN, in Å, from the guest outwards. The boundary is normal to z.", "cell": [[8.464, 0.0, 0.0], [4.232, 10.79, 0.0], [0.0, 0.0, 26.55]], "atoms": "Cu 0.00 0.00 0.00; N 0.00 -0.47 1.92; N 0.00 2.09 0.41; Ti 0.00 2.13 -1.55; Ti 0.00 1.62 2.35; Ti 2.15 -0.54 1.99; Ti -2.15 -0.54 1.99; Ti 0.00 -2.54 1.56; Ti 0.00 -0.52 -3.01; Ti 2.13 2.16 0.39; Ti -2.13 2.16 0.39; N 2.13 2.13 -1.55; N -2.13 2.13 -1.55; N 2.12 1.60 2.36; N -2.12 1.60 2.36; N 2.12 -2.51 1.45; N -2.13 -2.51 1.45; N 0.00 -2.50 -2.59; N 2.13 -0.47 -3.07; N -2.13 -0.47 -3.07; N 0.00 1.61 -3.50; Ti 0.00 -0.85 4.00; Ti 0.00 4.23 0.61; Ti 2.12 -2.51 -2.73; Ti -2.12 -2.51 -2.73; Ti 2.13 1.56 -3.45; Ti -2.13 1.56 -3.45; N 0.00 4.21 -1.67; N 0.00 -2.93 3.53; N 2.11 -0.86 3.98; N -2.11 -0.86 3.98; N 0.00 1.21 4.43; N 0.00 3.72 2.71; N 0.00 -4.52 0.97; N -4.23 -0.49 1.91; N 2.11 4.18 0.55; N -2.11 4.18 0.55; N 4.23 2.08 0.38; Ti 2.12 1.22 4.38; Ti -2.12 1.22 4.38; Ti 4.23 2.24 -1.54; Ti -2.09 4.25 -1.78; Ti 2.09 4.25 -1.78; Ti 4.23 1.56 2.31; Ti 0.00 -4.54 -2.29; Ti 2.12 3.72 2.75; Ti -2.12 3.72 2.75; Ti 2.11 -2.95 3.58; Ti -2.11 -2.95 3.58; Ti 2.12 -4.55 1.16; Ti -2.12 -4.55 1.16; N 0.00 -0.85 -5.11; Ti -4.23 -2.54 1.61; Ti -4.23 -0.54 -3.17; Ti 0.00 3.74 -3.87; N 2.11 -4.51 -2.12; N -2.12 -4.51 -2.12; N -4.23 -2.48 -2.57; Ti 0.00 -2.92 -4.72; Ti 2.08 -0.85 -5.16; Ti -2.09 -0.85 -5.16; Ti 0.00 1.22 -5.51; N 4.23 1.61 -3.49; N 2.11 3.74 -3.85; N -2.12 3.73 -3.85; Ti 0.00 3.30 4.81; Ti -4.23 -0.85 4.03; N 2.12 -2.92 -4.68; N -2.12 -2.92 -4.68; Ti 0.00 -5.02 3.15; Ti 4.23 4.24 0.66; N 2.11 1.22 -5.56; N -2.12 1.22 -5.56; N 0.00 -1.27 6.04; N 4.23 4.21 -1.68; N 2.12 3.29 4.83; N -2.12 3.29 4.83; N 4.23 1.21 4.42; N 4.23 3.72 2.71; N -4.23 -2.94 3.55; N 2.11 -5.00 3.12; N -2.12 -5.00 3.12; N -4.23 -4.53 0.99; Ti 0.00 -3.35 5.61; Ti 2.12 -1.28 6.06; Ti -2.12 -1.28 6.06; N 0.00 -4.98 -4.25; Ti 0.00 0.81 6.51; Ti -4.23 -4.53 -2.29; N -4.23 -0.86 -5.13; N 0.00 3.30 -5.96; N 2.12 0.81 6.47; N -2.12 0.81 6.47; Ti 4.23 3.74 -3.90; N 2.12 -3.35 5.65; N -2.12 -3.35 5.65; Ti -2.11 -5.00 -4.29; Ti 2.11 -5.00 -4.29; Ti -4.23 -2.94 -4.72; Ti 4.23 1.23 -5.52; Ti 2.11 3.30 -5.93; Ti -2.11 3.31 -5.93; Ti 4.23 3.30 4.79; Ti -4.23 -5.03 3.16; Ti 0.00 -1.27 -7.21; N 0.00 2.89 6.89; N 0.00 5.36 5.24; N -4.23 -1.27 6.06; N 0.00 -3.34 -6.79; N 2.11 -1.26 -7.19; N -2.12 -1.26 -7.19; N 0.00 0.82 -7.60; Ti 2.12 5.38 5.19; Ti -2.12 5.38 5.19; Ti -4.23 -3.35 5.61; Ti 2.12 2.88 6.93; Ti -2.12 2.88 6.93; N -4.23 -4.98 -4.25; Ti 4.23 0.81 6.51; Ti -2.12 -3.34 -6.74; Ti 2.12 -3.34 -6.75; Ti -2.12 0.82 -7.64; Ti 2.12 0.82 -7.64; N 4.23 3.30 -5.97; Ti 0.00 -1.69 8.09; Ti 0.00 5.38 -6.33; Ti -4.23 -1.27 -7.20; N 2.11 -1.68 8.12; N -2.12 -1.68 8.12; Ti 0.00 2.88 -8.07; N 0.00 -3.75 7.70; N 0.00 0.39 8.57; N 4.23 2.89 6.89; N 2.11 5.37 -6.37; N -2.12 5.37 -6.37; N 4.23 5.36 5.24; N -4.23 -3.35 -6.79; N 4.23 0.82 -7.61; N 2.11 2.89 -8.02; N -2.12 2.89 -8.02; Ti 2.11 0.41 8.53; Ti -2.12 0.41 8.53; Ti 0.00 4.95 7.34; Ti 2.11 -3.77 7.74; Ti -2.12 -3.77 7.74; N 2.12 4.96 7.29; N -2.12 4.96 7.29; Ti -4.23 -1.69 8.09; Ti 0.00 2.47 8.97; Ti 4.23 5.38 -6.33; N 0.00 -1.68 -9.27; Ti 4.23 2.88 -8.06; N -4.23 -3.75 7.70; N 4.23 0.39 8.57; N 2.12 2.46 9.01; N -2.12 2.46 9.01; Ti 2.12 -1.69 -9.22; Ti -2.12 -1.69 -9.22; Ti 0.00 -3.76 -8.88; Ti 0.00 0.41 -9.67; N 0.00 4.96 -8.43; Ti 4.23 4.95 7.34; N 2.12 -3.75 -8.84; N -2.12 -3.75 -8.84; N 2.12 0.39 -9.70; N -2.12 0.39 -9.70; Ti -2.12 4.96 -8.48; Ti 2.11 4.96 -8.48; Ti 4.23 2.47 8.97; N -4.23 -1.67 -9.26; N 0.00 -2.06 10.20; N 0.00 2.46 -10.15; N 0.00 4.53 9.42; Ti 2.11 -2.00 10.08; Ti -2.12 -2.00 10.08; Ti 0.00 -0.01 10.51; Ti -4.23 -3.76 -8.88; Ti 4.23 0.41 -9.67; Ti 2.12 2.48 -10.10; Ti -2.12 2.48 -10.10; Ti 2.12 4.53 9.37; Ti -2.12 4.53 9.37; Ti 0.00 -4.09 9.83; N 4.23 4.96 -8.43; N 2.11 -4.14 9.78; N -2.12 -4.14 9.78; N 2.11 -0.05 10.68; N -2.12 -0.05 10.68; N -4.23 -2.06 10.20; N 4.23 2.46 -10.14; N 4.23 4.53 9.42; N 0.00 1.97 11.14; Ti -4.23 -0.01 10.51; Ti 2.12 2.01 10.97; Ti -2.12 2.01 10.97; Ti 0.00 -2.00 -11.22; Ti 0.00 4.54 -10.50; Ti -4.23 -4.09 9.83; N 0.00 -4.14 -10.92; N 2.12 4.53 -10.55; N -2.12 4.53 -10.55; N 2.12 -2.05 -11.34; N -2.12 -2.05 -11.34; N 0.00 -0.04 -11.82; Ti 2.12 -0.01 -11.65; Ti -2.12 -0.01 -11.65; Ti 2.11 -4.09 -10.97; Ti -2.12 -4.09 -10.97; N 4.23 1.97 11.14; Ti 0.00 4.01 11.46; Ti -4.23 -2.00 -11.22; Ti 4.23 4.53 -10.50; Ti 0.00 2.01 -12.11; N -4.23 -4.14 -10.92; N 2.12 4.04 11.58; N -2.12 4.04 11.58; N -4.23 -0.04 -11.82; N 2.11 1.97 -12.28; N -2.12 1.97 -12.28; N 0.00 -4.64 11.75; Ti 2.11 -4.77 11.74; Ti -2.12 -4.77 11.74; Ti 4.23 4.01 11.46; Ti 4.23 2.01 -12.11; N -4.23 -4.64 11.75; N 0.00 4.04 -12.72; Ti 2.12 4.01 -12.59; Ti -2.12 4.01 -12.59; Ti 0.00 -4.77 -12.88; N 2.11 -4.64 -12.88; N -2.12 -4.64 -12.88; N 4.23 4.04 -12.72; Ti -4.23 -4.77 -12.88"}, "run_times": ["relaxations with the learned potential PET-MAD, which propose the guest's sites, 4 runs (128 to 232 atoms): 90 to 610 s each on 16 vCPUs (AMD EPYC, Intel Xeon).", "r²SCAN relaxation in our DFT code, 3 runs (128 to 129 atoms): 110 to 148 s each on 8 vCPUs (AMD EPYC).", "r²SCAN single point, with a search for lower electronic states, in our DFT code (128 atoms): 31 s on one H200.", "r²SCAN single point, with a search for lower electronic states, in our DFT code, 2 runs (128 to 129 atoms): 316 to 457 s each on 16 vCPUs (AMD EPYC).", "PBEsol stresses of the perfect crystal, for its lattice, in our DFT code (2 atoms): 5 s on 16 vCPUs (AMD EPYC).", "PBEsol single point, with a search for lower electronic states, in our DFT code (129 atoms): 200 s on 16 vCPUs (AMD EPYC).", "PBEsol single point, with a search for lower electronic states, in our DFT code (128 atoms): 26 s on one H200.", "RPBE stresses of the perfect crystal, for its lattice, in our DFT code (2 atoms): 5 s on 16 vCPUs (AMD EPYC).", "RPBE single point, with a search for lower electronic states, in our DFT code, 3 runs (129 to 233 atoms): 220 to 2,418 s each on 16 vCPUs (Intel Xeon).", "RPBE single point, with a search for lower electronic states, in our DFT code (128 atoms): 25 s on one H200.", "r²SCAN relaxation in our DFT code, 7 runs (232 to 233 atoms): 416 to 1,239 s each on 16 vCPUs (AMD EPYC, Intel Xeon, Intel Xeon 6975P-C).", "r²SCAN single point, with a search for lower electronic states, in our DFT code, in which at least one calculation stopped for want of memory, 3 runs: 345 to 770 s each on 16 vCPUs (Intel Xeon).", "r²SCAN single point, with a search for lower electronic states, in our DFT code, 3 runs (232 to 233 atoms): 858 to 1,705 s each on 32 vCPUs (AMD EPYC, Intel Xeon).", "PBEsol single point, with a search for lower electronic states, in our DFT code, in which at least one calculation stopped for want of memory, 2 runs: 155 to 313 s each on 16 vCPUs (Intel Xeon, Intel Xeon Platinum 8488C).", "PBEsol single point, with a search for lower electronic states, in our DFT code, 4 runs (232 to 233 atoms): 42 to 58 s each on one H100.", "r²SCAN relaxation in our DFT code, 4 runs (232 to 433 atoms): 19 to 33 s each on one H100.", "r²SCAN single point, with a search for lower electronic states, in our DFT code, 5 runs (129 to 433 atoms): 32 to 142 s each on one H100.", "RPBE single point, with a search for lower electronic states, in our DFT code, 2 runs (232 to 233 atoms): 52 to 59 s each on one H100."]}